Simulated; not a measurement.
{"formula": "Ba3CaRuO6", "space_group": "R-3c", "property": "electric field gradients and quadrupole couplings", "method": {"name": "r²SCAN", "program": "dft", "known_error": "In our tests on 74 crystals, none a known magnet or with a U, 83 quadrupole couplings lay typically 10% from the measured ones, but small ones can be far off, and in four salts with nearly degenerate d orbitals Fe's Mössbauer splittings were mostly 1.6 to 3 times too large."}, "notes": ["The gradients are for atoms at rest. Vzz is the tensor's principal value of largest size. A coupling is the size of eQVzz/h, for the isotope's tabulated quadrupole moment Q (Stone, IAEA, INDC(NDS)-0833, 2021).", "The gradients are those of the magnetic state, whose order, uneven filling of the orbitals or slight distortion can give a site a gradient or an asymmetry that the structure's symmetry forbids. Where it makes a site's atoms differ, the largest is given. An NQR line leaves out the hyperfine field of that order, which would split it.", "The remaining notes are on the crystal's structure and ground state.", "r²SCAN can choose the wrong magnetic order, or give one to a crystal that really has none."], "caution": "Some of these results are doubtful; see the notes after them.", "values": {"sites": {"Ba": {"Vzz_1e21_V_per_m2": -12.4, "asymmetry": 0.91, "isotope": "137Ba", "quadrupole_coupling_size_MHz": 71.0, "highest_NQR_line_MHz": 40.1}, "Ca": {"Vzz_1e21_V_per_m2": -6.2, "asymmetry": 0.0, "isotope": "43Ca", "quadrupole_coupling_size_MHz": 6.12, "highest_NQR_line_MHz": 1.31}, "Ru": {"Vzz_1e21_V_per_m2": -21.9, "asymmetry": 0.0, "isotope": "101Ru", "quadrupole_coupling_size_MHz": 244, "highest_NQR_line_MHz": 73.1}, "O": {"Vzz_1e21_V_per_m2": 6.39, "asymmetry": 0.48, "Vzz_axis": "towards a neighbouring Ru", "isotope": "17O", "quadrupole_coupling_size_MHz": 3.96, "highest_NQR_line_MHz": 1.14}}}, "structure": {"cell": {"a": 10.308, "c": 11.613}, "sites": [["Ba", "18e", 0.361, 0, 0.25], ["Ca", "6a", 0, 0, 0.25], ["Ru", "6b", 0, 0, 0], ["O", "36f", 0.0198, 0.1686, 0.3956]], "relaxed_in": "r²SCAN", "starting_structure": "a guess, made by putting other elements into another crystal's structure, and relaxing or resizing it with learned potentials"}, "ground_state": {"method": "r²SCAN", "program": "dft", "energy_above_hull_meV_per_atom": 0, "magnetic_order": "antiferromagnetic"}, "notes_on_the_results": {"notes": ["By Löwdin's projections, O's p orbital along the axis of Vzz holds 1.55 electrons, and the two across it 1.71 each on average. These counts move charge from anions to cations, so they compare only between sites with like neighbours, and to about 0.03 electron. In our tests an imbalance of under 0.2 electron followed the gradient poorly.", "Where the asymmetry is near 1, Vzz's sign and axis say little.", "The remaining notes are on the crystal's structure and ground state.", "Without a U, the gap in r²SCAN of a compound with moments on an open d shell can be several times too narrow.", "The ground state leaves out spin–orbit coupling, which is strong on Ru, and can change or remove the moments, and with them the order and any gap."]}, "run_times": {"this_property": ["r²SCAN single point with electric field gradients (22 atoms, 112 k-points, spin-polarised): 19 s on 16 vCPUs (AMD EPYC).", "r²SCAN single point (22 atoms, 112 k-points, spin-polarised): 31 s on 16 vCPUs (AMD EPYC).", "Together these used 13 vCPU-minutes."]}}